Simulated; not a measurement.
{"stack_from_the_bottom_up": "Mo(110) | about 12 B atoms per nm² | Mo(110)", "subject": "The electrical resistance and the adhesion of a join that holds foreign atoms, such as an etch, a precursor or the air leaves, as at the floor of a via in a chip's wiring.", "series": ["Conductors on both sides of about 12 B atoms per nm² (what changes is the conductor)", "B between two crystals of Mo(110) (what changes is its amount)", "About 12 foreign atoms per nm² between two crystals of Mo(110) (what changes is their element)"], "method": {"structure": "Plane-wave PAW r²SCAN in our DFT code, at 0 K, with a smooth cutoff centred on 450 eV and no spin–orbit coupling. The slab has 85 atoms and 56 Å², with vacuum beyond it and a dipole correction. Its crystals share one plane lattice, at which each bulk was relaxed along the normal. Each lead's outer planes keep that bulk's spacing, and the upper ones move as one block. The rest was relaxed with 14 k-points in the plane and 0.2 eV of Gaussian smearing, without spin.", "search": "The learned potentials PET-MAD-XS and PET-MAD proposed forms, in 720 relaxations and short anneals. Those varied each crystal's translation and twin, the foreign atoms' places, and the number of each lead's atoms at its face (by whole formula units), which come from or go to its bulk. 4 of 4 independent searches ended within 0.01 J/m² of PET-MAD's lowest. r²SCAN relaxed 13 forms, and a further search followed. It started from the given form of the same residue in W, scaled and with this conductor's atoms. Searches like the first went on from there, for 360 relaxations and anneals. r²SCAN relaxed 9 new forms, and the lowest of all that kept both leads' crystals whole is given. The first searches missed it, so a lower one may well exist. The faces, their orientation and the repeat were chosen, and the foreign atoms were kept at the join and from forming a gas's molecules, so their loss wasn't tried.", "resistance": "Landauer transmission at zero bias between two semi-infinite perfect crystals, from plane-wave PAW DFT in our DFT code, in r²SCAN, PBEsol and LAK (the meta-GGA of Lebeda, Aschebrock and Kümmel), all on one structure. The junction's potential comes from a slab of 165 atoms, with about 15 Å or more of each crystal, k-points that span 38 Å or more, a Gaussian smearing of 0.1 eV and no search for lower electronic states. Each crystal's potential comes from a bulk run of its own. The plane waves fade out smoothly around 450 eV in r²SCAN, 300 eV in PBEsol and 570 eV in LAK. The conductance per area, G, is averaged over the electrons' energies at 300 K, with the atoms at rest, and is summed over 100 inequivalent k-points in r²SCAN, on a fixed mesh of 14×14. With G₁ and G₂ the perfect crystals' ballistic conductances, the specific resistance is 1/G − (1/G₁ + 1/G₂)/2, a formula that takes the arriving electrons' directions to be randomised. 1 fΩ m² is 10⁻¹⁵ Ω m².", "adhesion": "The work of separation is the least that was found for a cut at the join, with the foreign atoms free to take any place on either face, so a fast crack may need more. The leads' atoms only relax after each such move, though that can rebuild a face. None comes from or goes to the bulk on parting, so the faces keep any vacancies of the join. The potentials relaxed 744 partings, and r²SCAN their best 6. Those came from two independent searches, whose works differed by 0.03 J/m² (0.5%). They tried other places for the foreign atoms only in cuts that ran among them or within about a plane of the nearest, though then from any depth, and only relaxed the other cuts. Each half keeps the stack's plane lattice, and was shaken and relaxed by r²SCAN, with no other search for reconstructions. The energies are single points with 32 k-points and 0.15 eV of smearing, extrapolated to none, each with a search for lower electronic states, which tries other magnetic orders in r²SCAN only. PBEsol and RPBE use r²SCAN's structures, scaled evenly to their own mean volume of the two leads."}, "checks_and_errors": {"resistance": "This method missed its lab check. On sharp joins of 27 pairs of elemental metals, the main method differed from the resistances measured in cold, mostly sputtered multilayers by a factor of 1.8 on average, with 16 too high, and several off by over threefold. A magnet counted by a quarter of the sum of its two spins' resistances. Without the 4 pairs that mix most in those samples the mean factor was 1.6. Where two pairs' measurements differ by over 75%, it ordered them rightly 83% of the time. Through a layer of h-BN it was many orders of magnitude under the one measurement, whose transferred sheet may not have been in clean contact. We found no usable measurement for a conducting liner, a residue or a compound's join. As a second code, SIESTA with TBtrans repeated 88 of our smaller junctions in PBEsol, on the same structures and by the same formula. Of those, 53 had a liner or residue, and 81 were drawn at random. It gave no result on 2 more. It hadn't finished 2 more. Our DFT code's whole resistance differed from SIESTA's by a median 1.9%, and by at most 17%.", "adhesion": "Works of adhesion missed our lab check, on 12 similar pairs, nearly all with Cu. Clean cells at 0 K differed from the measurements, most of which were made hot, by 99% of their size on average (10 too high).", "our_tests_of_these_stacks": "In 12 stacks, longer leads with refined k-points moved the resistance by under 4%, but by 9% through graphene. In eight, denser k-points moved the work by under 1%. The structure is far less sure. Nearly tied forms have differed twofold in resistance. In ten such joins a repeat of 1.6 to 2 times the area, with nearly the same amount, changed the resistance by a median 11% and by up to 33%. It changed the work by a median 11% and by up to 43%, except that the weakest join's doubled. Those changes include any misses of the searches. In 12 drawn at random, a search of twice the effort from another seed ended over 0.01 J/m² lower twice and higher twice, by up to 0.09 J/m² (about 4% of a typical work). ", "limits": "A join with foreign atoms is in the lowest form that was found with the conductors' faces free to rearrange, and not as a process would leave it. Leads of one conductor are aligned or twinned, so their clean join has no ordinary grain boundary and little or no resistance, whereas two conductors' has its own. The repeat is too small for wide islands. Semilocal functionals can make an oxide or a halide conduct too well."}, "layers_in_r²SCAN": {"lower Mo": {"crystal": "bcc", "surface_cells": 8, "principal_strains_in_the_plane_percent": [0.0, 0.0], "strain_along_the_normal_percent": 0.0}, "B": {"atoms": {"B": 7}, "atoms_per_nm2": 12.5, "range_of_their_heights_A": 1.74}, "upper Mo": {"crystal": "bcc", "surface_cells": 8, "principal_strains_in_the_plane_percent": [0.0, 0.0], "strain_along_the_normal_percent": 0.0, "least_angle_between_its_closest_rows_and_those_of_the_crystal_below_deg": 0}, "the_conductor's_atoms_at_the_join_beyond_two_perfect_faces": -2}, "resistance": {"by_method": {"r²SCAN": {"specific_resistance_fOhm_m2": 0.767, "conductance_per_fOhm_m2": 0.6132, "perfect_crystal's_ballistic_conductance_per_fOhm_m2": 1.16, "percent_of_channels_reflected": 47.0, "change_in_the_resistance_on_every_other_k_point_percent": 2.0}, "PBEsol": {"specific_resistance_fOhm_m2": 0.729, "conductance_per_fOhm_m2": 0.6384, "perfect_crystal's_ballistic_conductance_per_fOhm_m2": 1.19, "percent_of_channels_reflected": 46.5, "change_in_the_resistance_on_every_other_k_point_percent": 1.7}, "LAK": {"specific_resistance_fOhm_m2": 0.815, "conductance_per_fOhm_m2": 0.5846, "perfect_crystal's_ballistic_conductance_per_fOhm_m2": 1.12, "percent_of_channels_reflected": 47.6, "change_in_the_resistance_on_every_other_k_point_percent": 0.6}}, "range_across_methods_as_percent_of_their_mean": 11.2, "what_it_adds_to_a_via_of_10_by_10_nm_in_r²SCAN_ohm": 7.67}, "adhesion": {"the weakest cut": {"work_of_separation_J_m2": {"r²SCAN": 5.21, "PBEsol": 5.55, "RPBE": 4.57}, "B_atoms_on_each_half": {"lower": 7, "upper": 0}, "outer_layers_of_each_relaxed_half_ending_at_its_face": {"lower": "8 Mo / 6 B + 6 Mo (over 1.3 Å) / 1 B", "upper": "8 Mo / 8 Mo"}, "work_functions_of_the_parted_faces_in_r²SCAN_eV": {"lower half": 4.69, "upper half": 4.52}, "bonds_that_formed_on_parting": {"B-B": 1}}}, "other_low_forms": [{"r²SCAN_energy_over_the_given_form_J_m2": 0.01, "r²SCAN_specific_resistance_fOhm_m2": 0.846}], "with_copper_for_comparison": {"Cu(111) | about 12 B atoms per nm² | Cu(111)": {"specific_resistance_fOhm_m2": {"r²SCAN": 0.468, "PBEsol": 0.457, "LAK": 0.488}, "work_of_separation_J_m2": {"r²SCAN": 2.4, "PBEsol": 2.64, "RPBE": 1.69}}}, "bonds_and_charges_in_r²SCAN": {"B": {"its_atoms": {"B": {"atoms": 7, "mean_bader_charge_e": -0.83}}, "their_neighbours": {"B-B": {"shortest_A": 1.69, "within_2.02_A": {"for_each_atom": 1.4, "mean_A": 1.72}}, "B-Mo": {"shortest_A": 2.19, "within_2.75_A": {"for_each_atom": 6.0, "mean_A": 2.3}}}, "the_leads'_atoms_within_its_range_of_heights": {"Mo": {"atoms": 6, "mean_bader_charge_e": 0.47}}, "the_leads'_atoms_that_it_touches_beyond_that_range": {"Mo": {"atoms": 16, "mean_bader_charge_e": 0.18}}}, "the leads' deeper relaxed planes": {"lower Mo": {"Mo": {"atoms": 8, "mean_bader_charge_e": 0.02}}, "upper Mo": {"Mo": {"atoms": 16, "mean_bader_charge_e": 0.01}}}, "net_bader_charge_e_per_nm2": {"B": -10.4}}, "notes": ["The given form has 2 fewer of the conductor's atoms than two perfect faces. That takes diffusion, so a real interface needn't reach it. ", "From the bottom up, the repeat's layers of atoms around the B are 8 Mo / 8 Mo / 3 B / 6 Mo + 1 B / 3 B / 8 Mo / 8 Mo, with 2.2, 1.5, 0.9, 0.9, 1.5 and 2.2 Å between their mean heights. Those foreign atoms have 5 bonds to each other. The plane there that the fewest bonds between the leads' atoms cross has 65% as many as in the lower crystal, counting a bond as fading from 2.81 to 3.14 Å."], "structure": {"about": "The relaxed slab. Its first 16 atoms and its next 16 are perfect crystal, which the lower and the upper lead continue.", "cell_A": [[7.7178, 0.0, 0.0], [2.5726, 7.2764, 0.0], [0.0, 0.0, 35.0]], "atoms_A": [["Mo", 5.145, 3.638, 8.728], ["Mo", 5.145, 6.367, 8.728], ["Mo", 2.573, 1.819, 8.728], ["Mo", 2.573, 4.548, 8.728], ["Mo", 0.0, 0.0, 8.728], ["Mo", 7.718, 2.729, 8.728], ["Mo", 7.718, 5.457, 8.728], ["Mo", 5.145, 0.91, 8.728], ["Mo", 6.432, 4.548, 6.5], ["Mo", 3.859, 0.0, 6.5], ["Mo", 3.859, 2.729, 6.5], ["Mo", 3.859, 5.457, 6.5], ["Mo", 1.286, 0.91, 6.5], ["Mo", 1.286, 3.638, 6.5], ["Mo", 9.004, 6.367, 6.5], ["Mo", 6.432, 1.819, 6.5], ["Mo", 1.288, 0.911, 24.604], ["Mo", 1.288, 3.64, 24.604], ["Mo", 9.006, 6.369, 24.604], ["Mo", 6.433, 1.821, 24.604], ["Mo", 6.433, 4.55, 24.604], ["Mo", 3.86, 0.002, 24.604], ["Mo", 3.86, 2.73, 24.604], ["Mo", 3.86, 5.459, 24.604], ["Mo", 0.001, 0.002, 26.832], ["Mo", 7.719, 2.73, 26.832], ["Mo", 7.719, 5.459, 26.832], ["Mo", 5.147, 0.911, 26.832], ["Mo", 5.147, 3.64, 26.832], ["Mo", 5.147, 6.369, 26.832], ["Mo", 2.574, 1.821, 26.832], ["Mo", 2.574, 4.55, 26.832], ["Mo", 1.029, 1.008, 15.551], ["Mo", 8.99, 3.692, 15.555], ["Mo", 8.923, 6.538, 15.553], ["Mo", 4.48, 1.643, 15.546], ["Mo", 6.463, 4.663, 15.549], ["Mo", 3.682, 5.412, 15.553], ["Mo", 2.549, 1.878, 13.238], ["Mo", 2.526, 4.631, 13.14], ["Mo", 0.001, 0.004, 13.173], ["Mo", 7.729, 2.745, 13.187], ["Mo", 7.738, 5.391, 13.141], ["Mo", 5.184, 0.848, 13.077], ["Mo", 5.128, 3.621, 13.292], ["Mo", 5.129, 6.388, 13.293], ["Mo", 3.861, 2.725, 10.979], ["Mo", 3.862, 5.456, 10.967], ["Mo", 1.291, 0.907, 10.962], ["Mo", 1.295, 3.632, 10.941], ["Mo", 9.003, 6.365, 10.92], ["Mo", 6.44, 1.834, 10.931], ["Mo", 6.416, 4.552, 10.968], ["Mo", 6.413, 7.269, 10.943], ["Mo", 5.128, 3.621, 17.807], ["Mo", 5.128, 6.386, 17.804], ["Mo", 2.55, 1.874, 17.863], ["Mo", 2.526, 4.632, 17.964], ["Mo", -0.001, 0.005, 17.926], ["Mo", 7.732, 2.747, 17.916], ["Mo", 7.739, 5.395, 17.963], ["Mo", 5.183, 0.851, 18.028], ["Mo", 3.864, 2.729, 20.12], ["Mo", 3.863, 5.459, 20.132], ["Mo", 1.293, 0.91, 20.139], ["Mo", 1.297, 3.634, 20.161], ["Mo", 9.006, 6.366, 20.184], ["Mo", 6.443, 1.837, 20.17], ["Mo", 6.418, 4.554, 20.133], ["Mo", 3.842, -0.007, 20.159], ["Mo", 2.575, 1.818, 22.373], ["Mo", 2.58, 4.547, 22.374], ["Mo", 0.005, 0.0, 22.373], ["Mo", 7.721, 2.735, 22.373], ["Mo", 7.717, 5.457, 22.374], ["Mo", 5.141, 0.917, 22.38], ["Mo", 5.142, 3.64, 22.374], ["Mo", 5.146, 6.368, 22.375], ["B", 3.387, 3.336, 16.398], ["B", 6.618, 1.535, 14.701], ["B", 5.385, 6.887, 15.551], ["B", 3.386, 3.338, 14.705], ["B", 6.864, 6.797, 16.423], ["B", 6.862, 6.793, 14.678], ["B", 6.612, 1.558, 16.402]]}, "run_times": ["r²SCAN relaxation of a bulk crystal, in our DFT code (1 atoms): 4 s on 8 vCPUs (AMD EPYC).", "r²SCAN relaxation of the bulk crystals on their common plane lattice, in our DFT code (1 atoms): 9 s on 16 vCPUs (AMD EPYC).", "search for the stack's forms with the learned potentials PET-MAD-XS and PET-MAD, 6 runs (85 to 87 atoms): 914 to 1,137 s each on 16 vCPUs (AMD EPYC, Intel Xeon).", "r²SCAN relaxation of the stack, in our DFT code, 13 runs (84 to 87 atoms): 279 to 1,001 s each on 16 vCPUs (AMD EPYC, Intel Xeon).", "r²SCAN single point of a strained bulk crystal, in our DFT code (1 atoms): 15 s on 16 vCPUs (AMD EPYC).", "r²SCAN relaxation of the stack, in our DFT code, 9 runs (85 to 87 atoms): 18 to 24 s each on one H100.", "r²SCAN single point, in our DFT code, 5 runs (40 to 87 atoms): 409 to 1,985 s each on 16 vCPUs (AMD EPYC, AMD EPYC 9755).", "search for the weakest cut with the learned potentials PET-MAD-XS and PET-MAD, 2 runs (85 atoms): 145 to 156 s each on 16 vCPUs (Intel Xeon).", "r²SCAN relaxation of one of the parted halves, in our DFT code, 4 runs (32 to 33 atoms): 52 to 79 s each on 16 vCPUs (AMD EPYC, AMD EPYC 9755).", "r²SCAN relaxation of one of the parted halves, in our DFT code, 8 runs (40 to 53 atoms): 10 to 17 s each on one H100.", "PBEsol relaxation of a bulk crystal, in our DFT code (1 atoms): 6 s on 8 vCPUs (AMD EPYC).", "PBEsol single point, in our DFT code, 4 runs (40 to 87 atoms): 242 to 821 s each on 16 vCPUs (AMD EPYC, Intel Xeon).", "RPBE relaxation of a bulk crystal, in our DFT code (1 atoms): 6 s on 8 vCPUs (AMD EPYC).", "RPBE single point, in our DFT code, 4 runs (40 to 87 atoms): 183 to 871 s each on 16 vCPUs (AMD EPYC, AMD EPYC 9755, Intel Xeon).", "r²SCAN transmission in our DFT code, 2 runs (165 atoms): 72 to 81 s each on one H100.", "PBEsol transmission in our DFT code (165 atoms): 82 s on one H100.", "LAK transmission in our DFT code (165 atoms): 91 s on one H100.", "PBEsol single point of a strained bulk crystal, in our DFT code (1 atoms): 10 s on 16 vCPUs (AMD EPYC).", "RPBE single point of a strained bulk crystal, in our DFT code (1 atoms): 10 s on 16 vCPUs (AMD EPYC).", "r²SCAN transmission in our DFT code (167 atoms): 1,339 s on 32 vCPUs (AMD EPYC 9755).", "PBEsol transmission in our DFT code (167 atoms): 671 s on 32 vCPUs (AMD EPYC).", "LAK transmission in our DFT code (167 atoms): 2,527 s on 32 vCPUs (Intel Xeon)."]}